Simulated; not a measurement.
{"formula": "Rb4CaBr6", "space_group": "R-3c", "property": "electric field gradients and quadrupole couplings", "method": {"name": "r²SCAN+rVV10", "program": "dft", "known_error": "In our tests on 74 crystals, 83 quadrupole couplings of various elements lay typically 10% from the measured ones, and within 25% four times in five, though small ones can be far off."}, "notes": ["The gradients are for atoms at rest. Vzz is the tensor's principal value of largest size. A coupling is the size of eQVzz/h, for the isotope's tabulated quadrupole moment Q (Stone, IAEA, INDC(NDS)-0833, 2021). A site's number counts its element's sites in the structure's order.", "The remaining notes are on the crystal's structure and ground state.", "The gap of a halide in r²SCAN+rVV10 is typically 25 to 35% too narrow, by our tests."], "values": {"sites": {"Rb1": {"Vzz_1e21_V_per_m2": -4.07, "asymmetry": 0.0, "isotope": "87Rb", "quadrupole_coupling_size_MHz": 13.2, "highest_NQR_line_MHz": 6.58}, "Rb2": {"Vzz_1e21_V_per_m2": -1.72, "asymmetry": 0.14, "isotope": "87Rb", "quadrupole_coupling_size_MHz": 5.56, "highest_NQR_line_MHz": 2.79}, "Ca": {"Vzz_1e21_V_per_m2": -0.048, "asymmetry": 0.0, "isotope": "43Ca", "quadrupole_coupling_size_MHz": 0.047, "highest_NQR_line_MHz": 0.01}, "Br": {"Vzz_1e21_V_per_m2": 4.14, "asymmetry": 0.62, "Vzz_axis": "towards a neighbouring Ca", "isotope": "79Br", "quadrupole_coupling_size_MHz": 30.9, "highest_NQR_line_MHz": 16.4}}}, "structure": {"cell": {"a": 13.056, "c": 16.322}, "sites": [["Rb", "6a", 0, 0, 0.25], ["Rb", "18e", 0.3762, 0, 0.25], ["Ca", "6b", 0, 0, 0], ["Br", "36f", 0.0306, 0.1936, 0.3975]], "relaxed_in": "r²SCAN+rVV10", "starting_structure": "a calculated one from the Materials Cloud three-dimensional crystals database, as copied in the data set Massive Atomic Diversity"}, "ground_state": {"method": "r²SCAN+rVV10", "program": "dft", "energy_above_hull_meV_per_atom": 0, "magnetic_order": "none"}, "notes_on_the_results": {"notes": ["By Löwdin's projections, Br's p orbital along the axis of Vzz holds 1.86 electrons, and the two across it 1.91 each on average. These counts move charge from anions to cations, so they compare only between sites with like neighbours, and to about 0.03 electron. In our tests an imbalance of under 0.2 electron followed the gradient poorly."]}, "run_times": {"this_property": ["r²SCAN+rVV10 single point with electric field gradients (22 atoms, 54 k-points): 12 s on 16 vCPUs (AMD EPYC).", "r²SCAN+rVV10 single point (22 atoms, 54 k-points): 16 s on 16 vCPUs (AMD EPYC).", "Together these used 7.5 vCPU-minutes."]}}